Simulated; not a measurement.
{"formula": "C14H16Ag2F6N6O8S2", "space_group": "C2/m", "property": "relaxed structure and formation energy", "method": {"name": "r²SCAN+rVV10", "program": "dft", "known_error": "On molecular and organic crystals with hydrogen in our tests, none with a Hubbard U, it put 14 formation energies 0.1 eV per atom below their measured enthalpies, and made volumes 5% too small, on average. Its competing phases and elements may have used one too. Put on one zero, their energies agreed within 0.13 meV per atom in nine of ten, but about one magnetic run in fifty ended in another state."}, "notes": ["The hull is built from a list of measured and predicted phases of these elements, in the same method. Most of those were relaxed by a learned potential and then loosely by DFT, which in a few left the potential's cell as it was.", "In our tests the cohesive energies of 22 transition metals missed by 0.4 eV per atom on average, and a compound carries its elements' errors in proportion.", "The formation energy leaves out zero-point energy, which matters with so much hydrogen.", "An organic compound can lie far above the hull and still keep, since its bonds change only over high barriers.", "The groups are judged by their atoms' distances, and leave out bonds to metals.", "A label such as C1 counts that element's sites, in the structure's order.", "The formation energy is relative to fcc Ag, graphite, O₂ molecules, N₂ molecules, H₂ molecules, orthorhombic S₈ and F₂ molecules.", "Our list of phases has no other structure of this formula, so none was compared.", "r²SCAN+rVV10 puts Cu's and Ag's filled d levels too high, so such a compound's gap is typically 0.6 to 1.1 eV too narrow, and can close."], "values": {"formation_energy_eV_per_atom": -0.558, "energy_above_hull_meV_per_atom": 299, "cohesive_energy_eV_per_atom": 4.53, "band_gap_eV": 1.72, "gap_is_direct": false, "least_direct_gap_eV": 1.74, "density_g_per_cm3": 2.26, "volume_Å3_per_atom": 10.76, "magnetic_order": "none", "covalent_groups_of_non_metals_per_formula_unit": {"C4H4N2": 3, "CF3O3S": 2, "H2O": 2}, "dimensions_of_bonding": 1, "is_polar": false, "nearest_neighbours_Å": {"O–H": 0.97, "C–H": 1.08, "C–N": 1.33, "C–F": 1.34, "O–S": 1.45, "Ag–N": 2.2}, "neighbours": {"Ag": "3 N (2 at 2.20 and 1 at 2.44 Å) and 2 O at 2.64 and 2.68 Å", "C1, C2, C4 and C5": "1 H at 1.08 Å, 1 N at 1.33 to 1.34 Å and 1 C at 1.38 to 1.39 Å (N–C–C 121°)", "C3": "3 F at 1.34 Å and 1 S at 1.84 Å", "O1": "2 H at 0.97 Å (107° apart) and 1 Ag at 2.64 Å", "O2": "1 S at 1.45 Å and 1 Ag at 2.68 Å (S–O–Ag 155°)", "O3": "1 S at 1.45 Å", "N1 and N2": "2 C at 1.33 to 1.34 Å (117 to 118° apart) and 1 Ag at 2.20 to 2.44 Å", "H1, H2, H3 and H5": "1 C at 1.08 Å", "H4": "1 O at 0.97 Å, facing 1 O at 1.89 Å (O–H···O 173°)", "S": "3 O at 1.45 Å and 1 C at 1.84 Å", "F1 and F2": "1 C at 1.34 Å"}, "lowest_mixture_of_other_formulas": [{"formula": "NH4HF2", "space_group": "Pmna", "share_of_atoms": 0.444, "formation_energy_eV_per_atom": -1.183, "structure_is_from": "the Materials Project"}, {"formula": "CO2", "space_group": "Pa-3", "share_of_atoms": 0.194, "formation_energy_eV_per_atom": -1.384, "structure_is_from": "the Materials Project"}, {"formula": "C", "share_of_atoms": 0.176}, {"formula": "C3H3O3N3", "space_group": "C2/c", "share_of_atoms": 0.074, "formation_energy_eV_per_atom": -0.711, "structure_is_from": "the Materials Project"}, {"formula": "N2", "space_group": "P4_2/mnm", "share_of_atoms": 0.037, "formation_energy_eV_per_atom": -0.047, "structure_is_from": "the Materials Project"}, {"formula": "AgS2", "space_group": "Pa-3", "share_of_atoms": 0.037, "formation_energy_eV_per_atom": -0.093, "structure_is_by_analogy": true}, {"formula": "Ag2S", "space_group": "P2_1/c", "share_of_atoms": 0.037, "formation_energy_eV_per_atom": -0.107, "structure_is_from": "the Materials Project"}], "energy_above_that_mixture_meV_per_atom": 299}, "structure": {"cell": {"a": 18.407, "b": 7.132, "c": 8.982, "beta": 99.8}, "sites": [["Ag", "4i", 0.173, 0, 0.3019], ["C", "4i", -0.0031, 0, 0.8507], ["C", "4i", 0.0639, 0, 0.9485], ["C", "4i", 0.3668, 0, 0.0829], ["C", "8j", 0.1167, 0.403, 0.3247], ["C", "8j", 0.242, 0.4028, 0.3416], ["O", "4i", 0.0853, 0, 0.5062], ["O", "4i", 0.3207, 0, 0.3401], ["O", "8j", 0.0657, 0.3283, 0.6777], ["N", "4i", 0.067, 0, 0.0978], ["N", "8j", 0.1793, 0.3057, 0.3314], ["H", "4i", -0.0063, 0, 0.729], ["H", "4i", 0.1156, 0, 0.906], ["H", "8j", 0.0655, 0.326, 0.3191], ["H", "8j", 0.0744, 0.1092, 0.5633], ["H", "8j", 0.2073, 0.1764, 0.6505], ["S", "4i", 0.3918, 0, 0.2907], ["F", "4i", 0.4273, 0, 0.019], ["F", "8j", 0.1734, 0.3482, 0.965]], "relaxed_in": "r²SCAN+rVV10", "before_relaxation": {"source": "a measured one from the Crystallography Open Database", "space_group": "C2/m", "cell": {"a": 18.63, "b": 7.25, "c": 9.552, "beta": 101.17}, "sites": [["Ag", "4i", 0.1667, 0, 0.3151], ["C", "4i", 0.0062, 0, 0.8652], ["C", "4i", 0.066, 0, 0.9728], ["C", "4i", 0.3596, 0, 0.0939], ["C", "8j", 0.112, 0.4054, 0.3248], ["C", "8j", 0.2345, 0.4056, 0.3367], ["O", "4i", 0.0836, 0, 0.5098], ["O", "4i", 0.3158, 0, 0.3343], ["O", "8j", 0.0746, 0.3344, 0.6805], ["N", "4i", 0.0605, 0, 0.11], ["N", "8j", 0.173, 0.3087, 0.3302], ["H", "4i", 0.013, 0, 0.7681], ["H", "4i", 0.1139, 0, 0.9497], ["H", "8j", 0.0666, 0.3408, 0.3206], ["H", "8j", 0.0761, 0.1102, 0.5542], ["H", "8j", 0.22, 0.1589, 0.6582], ["S", "4i", 0.3841, 0, 0.2885], ["F", "4i", 0.4169, 0, 0.037], ["F", "8j", 0.1802, 0.3515, 0.9493]]}}, "measured": ["Measured at an unlisted temperature: a = 18.630 Å, b = 7.250 Å, c = 9.552 Å and β = 101.17° (You et al., Acta Crystallographica C, 2004; COD 2014566). The relaxed volume is 8.2% smaller. In the measured cell, the relaxed fractional coordinates put every atom but H within 0.29 Å of its measured place, and every H within 0.47 Å. A measured place of H is often rough, above all where it was found with X-rays, which hardly see H and put it too near the atom that it is bonded to. One S atom's 3 nearest O in the measured crystal lie at a mean of 1.42 Å, and in the relaxed one the same atoms lie at a mean of 1.45 Å. Either the calculation or the measurement may be at fault, since published coordinates are often much less sure than the cell."], "notes_on_the_results": {"notes": ["DFT reaches this structure both by itself and after a learned potential has taken the relaxation's first steps. No distortion of lower symmetry was looked for, except any that an order of spins or orbitals brings, so the crystal may be unstable against one.", "Its volume ends 8% smaller than in the measured structure from which it began. The calculation leaves out thermal and zero-point expansion.", "Through its 2 O and 3 N, Ag shares a corner with 1 S. Through its 3 O, S shares a corner with 1 Ag. That count leaves out C and F.", "The strongest bonds, judged by their lengths, form chains, and the shortest contact between those is O–H at 1.89 Å. Between atoms other than H it is F–F at 2.76 Å.", "No moments survive from a start with parallel spins.", "The band gap is indirect, from the zone-boundary point k = (1, 0, −0.5) to the zone-boundary point k = (1, 0, 0). The least direct gap lies at Γ. Here k is in the reciprocal axes of the conventional cell."]}, "run_times": {"relaxation_and_ground_state": ["The learned potential PET-MAD, first guess at the structure, which DFT may not use (54 atoms): 18 s on 4 vCPUs (Intel Xeon).", "r²SCAN+rVV10 single point, 2 runs (54 atoms, 16 k-points, spin-polarised): 14 to 15 s each on 16 vCPUs (AMD EPYC).", "r²SCAN+rVV10 relaxation, 4 runs (54 atoms): from 12 s (15 k-points, 3 steps) to 37 s (16 k-points, 13 steps) on 16 vCPUs (AMD EPYC), summing to 98 s.", "r²SCAN+rVV10 single point with band energies, 2 runs (54 atoms, 24 k-points): 18 s (bands at 29 k-points) and 21 s (bands at 51 k-points) on 16 vCPUs (AMD EPYC).", "Together these used 45 vCPU-minutes."]}}